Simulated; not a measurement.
{"formula": "SrCa2Pd6PtB2", "space_group": "R-3m", "property": "plasma frequency and Fermi velocity", "method": {"name": "r²SCAN", "program": "The DFT code and BoltzTraP2 26.3.1", "known_error": "In our tests on 28 metals, its plasma frequencies missed the measured ones by 13% in the median and were mostly too high, most of all in the magnets Fe and FeSn, at 1.7 and 2.6 times the measured."}, "notes": ["BoltzTraP2 interpolated the bands from 2238 irreducible k-points. The sums over the Fermi surface are at 300 K, without spin–orbit coupling. The plasma frequency is Drude's, unscreened. All electrons are taken to have one mean free path λ, which isn't calculated. Correlations that make electrons heavier are left out."], "values": {"plasma_frequency_eV": 2.84, "rms_fermi_velocity_1e5_m_per_s": 4.82, "resistivity_times_mean_free_path_1e-16_ohm_m2": 31.3, "lowest_plasma_frequency_eV": 2.37, "highest_plasma_frequency_eV": 3.59, "resistivity_times_mean_free_path_along_best_axis_1e-16_ohm_m2": 21.3, "resistivity_times_mean_free_path_along_worst_axis_1e-16_ohm_m2": 41.0}, "structure": {"cell": {"a": 5.539, "c": 22.82}, "sites": [["Sr", "3a", 0, 0, 0], ["Ca", "6c", 0, 0, 0.1472], ["Pd", "18h", 0.1652, 0.8348, 0.398], ["Pt", "3b", 0, 0, 0.5], ["B", "6c", 0, 0, 0.3311]], "relaxed_in": "r²SCAN", "starting_structure": "a calculated one from the Open Quantum Materials Database"}, "ground_state": {"method": "r²SCAN", "program": "dft", "energy_above_hull_meV_per_atom": 53, "magnetic_order": "none"}, "notes_on_the_results": {"notes": ["The plasma frequency is 2.37 eV in the ab plane and 3.59 along c, with a root mean square of 2.84. On their own k-mesh, these sums have 0.22 states per eV and atom at the Fermi level.", "The resistivity times λ is 41.0 × 10⁻¹⁶ Ω m² in the ab plane and 21.3 along c, with a harmonic mean of 31.3."]}, "run_times": {"this_property": ["r²SCAN single point with band energies (12 atoms, 245 k-points, bands at 48 k-points): 22 s on 4 vCPUs (AMD EPYC).", "r²SCAN single point with band energies, 9 runs (12 atoms, 245 k-points): from 13 s (bands at 132 k-points) to 30 s (bands at 1,119 k-points) on 16 vCPUs (AMD EPYC), summing to 3.6 min.", "BoltzTraP2, band interpolation and Boltzmann transport, 5 runs (12 atoms, 4 bands): from 3 s (48 irreducible k-points) to 34 s (2,238 irreducible k-points) on 4 vCPUs (AMD EPYC), summing to 50 s.", "Together these used 63 vCPU-minutes."]}}